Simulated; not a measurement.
{"material": "amorphous C₆₉H₃₁ at 1.988 g/cm³", "nominal_atomic_percent": {"C": 69.0, "H": 31.0}, "how_its_cells_were_made": "Learned potentials (NEPs) cooled 6 melts of about 129 atoms (starting temperature 4000 K) at 35 K/ps, at the stated density. Of several coolings of each, the amorphous one of lowest energy was annealed by the learned potential PET-MAD. The amorphous ones were 6 from NEP89. VASP, in r²SCAN+rVV10 without spin, then relaxed each glass's atoms at 0 K. Springs hindered gas molecules from forming while it was hot. The density is an input. So fast a quench leaves far more dangling bonds than a real film has, and the composition may really crystallise or unmix.", "cell": "Number 6 of 6. One cell's values scatter about the glass's.", "atoms_in_the_cell": {"C": 89, "H": 40}, "structure": {"method": "A learned potential's quench, last relaxed in r²SCAN+rVV10 by our DFT code.", "cubic_cell_side_angstrom": 9.749, "positions_angstrom": {"C": [[5.64, 2.1, 8.4], [8.93, 8.23, 7.61], [3.21, 9.57, 3.11], [8.51, 5.0, 7.16], [7.59, 5.98, 1.6], [8.73, 4.02, 2.84], [2.26, 1.47, 7.33], [8.98, 0.58, 6.37], [4.48, 4.16, 3.97], [9.68, 0.61, 4.02], [9.17, 2.66, 5.15], [3.12, 5.98, 3.09], [4.67, 7.19, 7.6], [8.72, 1.96, 6.31], [4.57, 8.9, 0.89], [8.76, 5.87, 8.37], [3.03, 0.69, 4.34], [3.29, 2.29, 7.56], [5.18, 7.21, 3.99], [6.41, 2.59, 1.93], [9.72, 5.28, 9.18], [8.44, 9.54, 7.4], [4.73, 4.25, 9.73], [8.5, 7.35, 8.78], [3.62, 0.16, 5.7], [3.44, 4.67, 3.16], [0.47, 6.13, 0.43], [7.53, 3.95, 7.28], [6.61, 9.14, 8.96], [0.15, 1.3, 0.09], [7.06, 7.85, 9.11], [5.98, 6.14, 4.34], [3.89, 0.1, 1.82], [1.78, 4.29, 1.35], [3.42, 5.4, 6.44], [2.23, 4.8, 6.1], [5.84, 8.54, 3.89], [6.99, 1.66, 7.96], [0.01, 7.73, 6.62], [7.39, 1.8, 2.67], [9.35, 1.91, 3.95], [2.6, 0.16, 6.8], [9.64, 9.7, 5.28], [2.31, 7.43, 7.05], [1.98, 1.57, 1.74], [9.5, 4.86, 6.22], [7.78, 2.56, 7.17], [3.82, 7.13, 3.63], [1.39, 5.65, 1.33], [7.35, 0.34, 8.13], [9.53, 0.02, 0.21], [4.92, 6.61, 8.8], [4.0, 5.54, 9.33], [2.34, 0.19, 1.91], [4.63, 1.76, 7.29], [5.63, 4.77, 1.1], [1.51, 8.76, 1.56], [2.66, 2.44, 2.63], [0.44, 8.64, 0.72], [0.4, 3.94, 9.14], [9.68, 4.64, 3.77], [9.35, 4.0, 5.09], [1.16, 3.43, 0.42], [1.99, 7.76, 2.42], [2.19, 8.83, 7.47], [3.01, 8.18, 3.27], [5.6, 4.81, 4.44], [2.03, 6.4, 2.31], [1.1, 6.79, 6.8], [4.3, 2.81, 4.45], [5.06, 1.19, 9.41], [0.21, 8.38, 5.41], [2.64, 3.82, 2.34], [9.41, 7.37, 0.49], [5.56, 3.58, 8.69], [8.44, 7.19, 1.7], [6.1, 6.87, 9.58], [7.08, 8.66, 4.7], [7.76, 4.66, 2.1], [3.27, 2.03, 3.81], [4.82, 0.81, 6.36], [1.24, 2.03, 0.67], [6.62, 3.87, 1.67], [5.42, 9.67, 9.64], [1.04, 5.49, 6.33], [6.43, 5.98, 0.8], [8.75, 2.53, 2.76], [6.43, 4.36, 8.04], [3.48, 6.71, 6.91]], "H": [[6.95, 8.31, 5.72], [4.3, 1.09, 1.8], [6.1, 8.71, 2.84], [1.25, 1.71, 7.62], [9.08, 7.17, 2.59], [2.18, 3.78, 5.74], [4.0, 3.56, 0.41], [6.31, 4.16, 4.96], [4.96, 5.08, 1.9], [3.59, 5.95, 0.51], [5.16, 8.15, 1.42], [7.38, 9.7, 4.73], [9.27, 2.26, 1.84], [7.81, 8.08, 1.76], [5.81, 0.41, 6.18], [9.55, 5.72, 3.85], [5.26, 8.02, 7.23], [3.81, 8.32, 0.35], [5.16, 9.35, 4.13], [0.05, 0.0, 3.13], [6.38, 5.42, 8.15], [4.34, 4.83, 6.44], [9.13, 1.93, 9.42], [3.15, 5.35, 8.69], [7.9, 8.1, 4.26], [0.01, 3.29, 8.39], [7.57, 0.81, 2.23], [0.98, 4.45, 3.54], [7.0, 1.6, 3.68], [8.51, 9.58, 9.72], [1.52, 9.01, 8.3], [6.99, 6.35, 4.64], [5.45, 2.17, 1.69], [0.77, 7.88, 4.63], [4.1, 2.87, 5.52], [3.17, 3.25, 8.02], [4.14, 1.56, 0.09], [1.95, 0.61, 4.51], [3.88, 8.87, 5.51], [5.24, 2.23, 4.43]]}}, "density": {"method": "It's an input.", "g_per_cm3": 1.99}, "pressure": {"method": "The static pressure at that density, in r²SCAN+rVV10 by our DFT code.", "known_error": "It was within 1.5 GPa of VASP's in 19 films. It depends on the quench, and isn't a prediction of a deposited film's stress.", "gpa": 9.9}, "thermal_conductivity": {"method": "Calculated by the harmonic theory of Allen and Feldman, in r²SCAN+rVV10 without spin, by our plane-wave PAW DFT code. That relaxed the cell's atoms again at its volume, to 0.003 eV/Å, and found its force constants by perturbation theory, at 500 eV and the k-point (¼, ¼, ¼). They were interpolated to 4×4×4 wavevectors. The long-ranged forces of the Born charges are left out in this cell, where the filled and empty levels at that k-point, which may be a defect's, lie within 0.5 eV, and the levels there are smeared by 0.05 eV. A mode's diffusivity sums its couplings to the others by the heat flux, and we gave that sum's delta function a Gaussian's standard deviation of 2.6 meV, which is four spacings of the lower half of the modes. The modes have Bose–Einstein statistics, and the structure is frozen at every temperature. Anharmonicity, the long free paths of sound waves, any electrons' heat and a film's interfaces are left out.", "known_error": "It failed its check, and can read far too low. For 17 films of silicon nitride, silicon and carbon at room temperature, it gave a median 0.7 of the measured value, and 0.4 to 1.0 for eight in ten. It told them apart no better than one constant does. Hydrogenated silicon came out at a third of the measured value, and a bulk diamond-like carbon at under a tenth. Three carbon films read 0.8 to 1.5 at room temperature, and 0.4 to 0.9 at 100 K.", "at_300_k_w_per_m_k": 1.15, "along_x_y_and_z_at_300_k_w_per_m_k": [0.806, 1.83, 0.815], "by_temperature_w_per_m_k": {"100 K": 0.373, "150 K": 0.602, "200 K": 0.812, "250 K": 0.995, "300 K": 1.15, "400 K": 1.39, "500 K": 1.55, "600 K": 1.66}}, "run_times": ["r²SCAN+rVV10 relaxation, perturbation theory and Allen–Feldman sums in our DFT code (129 atoms): 485 s on 16 vCPUs (AMD EPYC)."]}